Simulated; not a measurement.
{"formula": "LaScGe", "space_group": "P4/nmm", "property": "plasma frequency and Fermi velocity", "method": {"name": "r²SCAN", "program": "The DFT code and BoltzTraP2 26.3.1", "known_error": "In our tests on 28 metals, its plasma frequencies missed the measured ones by 13% in the median and were mostly too high, most of all in the magnets Fe and FeSn, at 1.7 and 2.6 times the measured."}, "notes": ["BoltzTraP2 interpolated the bands from 816 irreducible k-points. The sums over the Fermi surface are at 300 K, without spin–orbit coupling. The plasma frequency is Drude's, unscreened. All electrons are taken to have one mean free path λ, which isn't calculated. Correlations that make electrons heavier are left out.", "These are the figures of the magnetic order that is given, and can change much with that order.", "The remaining notes are on the crystal's structure and ground state.", "r²SCAN can give a metal moments that are too large, or that the real one lacks, and can choose the wrong order."], "caution": "The crystal's structure or ground state is in some doubt; see the notes after the results.", "values": {"plasma_frequency_eV": 2.32, "rms_fermi_velocity_1e5_m_per_s": 3.05, "resistivity_times_mean_free_path_1e-16_ohm_m2": 30.5, "lowest_plasma_frequency_eV": 2.27, "highest_plasma_frequency_eV": 2.34, "resistivity_times_mean_free_path_along_best_axis_1e-16_ohm_m2": 30.2, "resistivity_times_mean_free_path_along_worst_axis_1e-16_ohm_m2": 31.1, "spin_polarisation_of_current_percent": 37}, "structure": {"origin_choice": 2, "cell": {"a": 4.399, "c": 8.054}, "sites": [["La", "2c", 0.25, 0.25, 0.3582], ["Sc", "2a", 0.75, 0.25, 0], ["Ge", "2c", 0.25, 0.25, 0.7698]], "relaxed_in": "r²SCAN", "starting_structure": "a calculated one from the Alexandria database"}, "ground_state": {"method": "r²SCAN", "program": "dft", "energy_above_hull_meV_per_atom": 9, "magnetic_order": "ferromagnetic"}, "notes_on_the_results": {"notes": ["The plasma frequency is 2.34 eV in the ab plane and 2.27 along c, with a root mean square of 2.32.", "The resistivity times λ is 30.2 × 10⁻¹⁶ Ω m² in the ab plane and 31.1 along c, with a harmonic mean of 30.5.", "The mean plasma frequency is 1.92 eV for the majority spin and 1.30 eV for the minority spin, which add in squares. In these sums the two spins have 0.34 and 0.24 states per eV and atom, with root-mean-square velocities of 3.30 and 2.66 × 10⁵ m/s. With one relaxation time, the current's spin polarisation is 37%, in favour of the majority spin.", "The remaining notes are on the crystal's structure and ground state.", "The crystal lies 9 meV per atom above another structure of this formula, one from the Materials Project in space group I4/mmm."]}, "run_times": {"this_property": ["r²SCAN single point with band energies, 7 runs (6 atoms, 576 k-points, spin-polarised): from 12 s (bands at 135 k-points) to 29 s (bands at 816 k-points) on 16 vCPUs (AMD EPYC), summing to 2.5 min.", "BoltzTraP2, band interpolation and Boltzmann transport, 4 runs (6 atoms): from 4 s (8 bands, 60 irreducible k-points) to 8 s (8 bands, 816 irreducible k-points) on 4 vCPUs (AMD EPYC), summing to 20 s.", "Together these used 42 vCPU-minutes."]}}